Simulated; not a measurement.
{"formula": "PSeS3", "space_group": "P2_1/c", "property": "orbital make-up of the electronic states", "method": {"name": "r²SCAN+rVV10, with Löwdin's projections of the states", "program": "our DFT code", "known_error": "In our tests on 61 crystals, our DFT code and VASP agreed within 0.05 eV on a centre and 1 point on a share nine times in ten, but another choice of orbitals often changes a share by 10 to 60% of itself, and typically moves a centre by 0.1 eV, or by 0.3 for an early metal's d and 0.7 for a metal's p."}, "notes": ["Our DFT code projects the states on free atoms' orbitals, made orthogonal by Löwdin's method, and our own script averages over energy, so counts and shares are approximate.", "A shell's centre is the mean energy of the middle 80% of its filled states, over all its element's atoms, and its marks are the means around their 10% and 90% points. Its count includes its share of the bonds, so a formally empty shell has one too.", "Energies are from the valence-band top, and states are counted down to −17 eV. A shell may have gaps between its marks, so its centre is a mean and needn't be a level. Weight in a distant band can pull a mark far out, and the centre too.", "The shares of the highest filled and the lowest empty state are means over any states that are degenerate with them. Those within 0.3 eV can differ, since a flatter band nearby can outweigh that state.", "The rest of the states lies in shells that aren't named, such as most elements' outer s, or in no orbital, as between the atoms.", "These states are calculated without spin–orbit coupling, which would split Se 4p.", "The remaining notes are on the crystal's structure and ground state.", "The gap in r²SCAN+rVV10 is typically 20 to 30% too narrow, by our tests."], "caution": "The crystal's structure or ground state is in some doubt; see the notes after the results.", "values": {"filled_shells": {"P 3p": {"electrons_per_atom": 2.9, "centre_eV": null, "lower_mark_eV": null, "upper_mark_eV": -2.2}, "Se 4p": {"electrons_per_atom": 3.9, "centre_eV": -3.37, "lower_mark_eV": null, "upper_mark_eV": -0.6}, "S 3p": {"electrons_per_atom": 4.4, "centre_eV": -2.92, "lower_mark_eV": -7.4, "upper_mark_eV": -0.8}}, "shares_within_0.3_eV_of_the_valence_band_top_percent": {"S 3p": 56, "Se 4p": 34, "P 3p": 5, "the rest": 5}, "shares_within_0.3_eV_of_the_conduction_band_bottom_percent": {"S 3p": 40, "Se 4p": 32, "P 3p": 8, "the rest": 20}, "shares_of_the_highest_filled_state_percent": {"S 3p": 55, "Se 4p": 37, "P 3p": 5, "the rest": 3}, "shares_of_the_lowest_empty_state_percent": {"S 3p": 40, "Se 4p": 31, "P 3p": 9, "the rest": 20}}, "structure": {"cell": {"a": 6.576, "b": 9.328, "c": 9.723, "beta": 119.48}, "sites": [["P", "4e", 0.0891, 0.082, 0.0947], ["Se", "4e", 0.102, 0.6218, 0.1469], ["S", "4e", 0.195, 0.8218, 0.8896], ["S", "4e", 0.208, 0.2412, 0.9982], ["S", "4e", 0.3511, 0.0059, 0.2834]], "relaxed_in": "r²SCAN+rVV10", "starting_structure": "a calculated one from the Open Quantum Materials Database"}, "ground_state": {"method": "r²SCAN+rVV10", "program": "our DFT code", "energy_above_hull_meV_per_atom": 64, "magnetic_order": "none"}, "notes_on_the_results": {"notes": ["Part of P 3p lies far down, among the s bands, which pull its lower mark down to −13.8 eV, and can pull its centre too, which comes out at −7.01 eV, so neither is given as a value.", "Part of Se 4p lies far down, among the s bands, which pull its lower mark down to −8.9 eV, so that isn't given as a value.", "The remaining notes are on the crystal's structure and ground state.", "The crystal's relaxation moved far from the starting structure."]}, "run_times": {"this_property": ["Our DFT code, r²SCAN+rVV10 single point with density of states (20 atoms, 36 k-points, 378-point k-mesh for the density of states): 41 s on 16 vCPUs (AMD EPYC)."]}}